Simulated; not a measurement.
{"formula": "GaV4S8", "space_group": "F-43m", "property": "the thermal expansion, the Grüneisen parameter, and the volume and bulk modulus when warm", "method": {"name": "quasi-harmonic phonons, starting from the crystal as relaxed in r²SCAN", "program": "The DFT code; the learned potential PET-OMat", "settings": {"functional": "r2SCAN", "axes": false}, "run_in": "r²SCAN", "as_run": ["Thermal expansion, quasi-harmonic to first order, in the DFT code with r²SCAN. The expansion isn't settled, since a deformation that keeps the crystal's symmetry lowers its energy, or costs next to nothing, at rest or under a slight strain. In a magnet that may only mean that small strains put the electrons in another state."], "in_general": "Phonons at a few wavevectors are calculated with the crystal pulled and pushed, after relaxing it in the chosen functional. Grüneisen's relation gives the expansion, at the volume of 0 K. Further anharmonicity and magnetic disorder are left out. For 50 simple crystals at 300 K, PBEsol and r²SCAN were typically 5–10% off measurement, and one time in ten a quarter off (Adachi, 2009; Corruccini and Gniewek, 1961; others). The DFT code gives the forces and stresses. Our own scripts take the compliance and the phonons by finite differences, and sum over the modes. Learned potentials, on structures that they relaxed, usually guide the choice of wavevectors and swelling.", "caveats": ["The ground state's runs didn't search the filling of the open d or f shell, so a state of lower energy, perhaps with a gap, may have been missed."]}, "values": {"mean_linear_thermal_expansion_at_300_K_by_r²SCAN_in_10⁻⁶/K": null, "mean_linear_thermal_expansion_from_300_to_1000_K_by_r²SCAN_in_10⁻⁶/K": null, "mean_Grüneisen_parameter_at_300_K_by_r²SCAN": null, "thermal_pressure_coefficient_at_300_K_by_r²SCAN_in_MPa/K": null, "Reuss_bulk_modulus_at_300_K_by_r²SCAN_in_GPa": null, "heat_capacity_at_constant_pressure_at_300_K_by_r²SCAN_in_J/(K·mol_of_atoms)": null, "volume_at_300_K_with_vibrations_by_r²SCAN_in_Å³_per_atom": null, "mean_linear_thermal_expansion_at_300_K_in_the_full_quasi-harmonic_approximation_by_r²SCAN_in_10⁻⁶/K": null, "share_of_the_positive_part_of_the_expansion_at_300_K_that_modes_with_a_negative_Grüneisen_parameter_cancel_by_r²SCAN_in_%": null}, "structure": {"cell": {"a": 9.703}, "sites": [["Ga", "4a", 0, 0, 0], ["V", "16e", 0.3938, 0.3938, 0.3938], ["S", "16e", 0.1357, 0.1357, 0.1357], ["S", "16e", 0.6284, 0.6284, 0.6284]], "relaxed_in": "r²SCAN", "starting_structure": "a measured one from the Crystallography Open Database"}, "notes_on_the_results": {"notes": ["Thermal expansion, quasi-harmonic to first order, in the DFT code with r²SCAN. The expansion isn't settled, since a deformation that keeps the crystal's symmetry lowers its energy, or costs next to nothing, at rest or under a slight strain. In a magnet that may only mean that small strains put the electrons in another state."]}, "run_times": {"this_calculation": ["The learned potential PET-OMat, relaxation, and quasi-harmonic phonons in supercells (13-atom unit cell): 67 s on 4 vCPUs (AMD EPYC).", "r²SCAN single point, 9 runs (13 atoms, 6×6×6 k-mesh, spin-polarised): 25 to 33 s each on 4 vCPUs (AMD EPYC), summing to 4.2 min.", "Together these used 21 vCPU-minutes."]}}